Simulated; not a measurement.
{"formula": "Sr2YPd4Sn3", "space_group": "P-4m2", "property": "Bader charges", "method": {"name": "r²SCAN, with Bader's analysis of the density", "program": "our DFT code", "known_error": "In our tests on over 100 crystals, our DFT code's and VASP's mean charges of an element differed by 0.01 e in the median, and by about 0.3 e at most, in perchlorates, where our DFT code's match a calculation with all the electrons."}, "notes": ["Sites are numbered by element in the order of the structure's list, and are given only where an element's atoms differ by 0.05 e or more.", "A Bader charge is not an oxidation state: in a salt it's usually smaller, and in an alloy it also counts how the atoms share the space.", "Our own script averages the atoms' charges, and gives any maximum of the density on a bond between two like atoms of a non-metal or metalloid to those atoms.", "Electrons between the atoms, as in an electride, count as an atom's unless the density has a maximum there.", "The values leave out spin–orbit coupling."], "values": {"mean_charges_e": {"Sr": 1.4, "Y": 1.58, "Pd": -1.04, "Sn": -0.08}, "charges_of_unlike_sites_e": {"Pd1": -0.78, "Pd2": -0.77, "Pd3": -1.3, "Sn1": -0.48, "Sn2": 0.12}, "mean_basin_volumes_Å3": {"Sr": 20.1, "Y": 17.3, "Pd": 26.1, "Sn": 26.1}}, "structure": {"cell": {"a": 4.629, "c": 11.211}, "sites": [["Sr", "2g", 0, 0.5, 0.2707], ["Y", "1a", 0, 0, 0], ["Pd", "1c", 0.5, 0.5, 0.5], ["Pd", "1d", 0, 0, 0.5], ["Pd", "2g", 0, 0.5, 0.8549], ["Sn", "1b", 0.5, 0.5, 0], ["Sn", "2g", 0, 0.5, 0.6192]], "relaxed_in": "r²SCAN", "starting_structure": "a calculated one from the Alexandria database"}, "ground_state": {"method": "r²SCAN", "program": "our DFT code", "energy_above_hull_meV_per_atom": 45, "magnetic_order": "none"}, "run_times": {"this_property": ["Our DFT code, r²SCAN single point with Bader charges (10 atoms, 384 k-points): 40 s on 4 vCPUs (AMD EPYC)."]}}